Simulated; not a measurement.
{"formula": "LiLa2Al3", "space_group": "R-3m", "property": "Bader charges", "method": {"name": "r²SCAN, with Bader's analysis of the density", "program": "our DFT code", "known_error": "In our tests on over 100 crystals, our DFT code's and VASP's mean charges of an element differed by 0.01 e in the median, and by about 0.3 e at most, in perchlorates, where our DFT code's match a calculation with all the electrons."}, "notes": ["A Bader charge is not an oxidation state: in a salt it's usually smaller, and in an alloy it also counts how the atoms share the space.", "Our own script averages the atoms' charges, and gives any maximum of the density on a bond between two like atoms of a non-metal or metalloid to those atoms.", "Electrons between the atoms, as in an electride, count as an atom's unless the density has a maximum there."], "values": {"mean_charges_e": {"Li": 0.83, "La": 0.99, "Al": -0.93}, "mean_basin_volumes_Å3": {"Li": 3.7, "La": 25.6, "Al": 27.0}}, "structure": {"cell": {"a": 5.794, "c": 14.043}, "sites": [["Li", "3a", 0, 0, 0], ["La", "6c", 0, 0, 0.3829], ["Al", "9d", 0.5, 0, 0.5]], "relaxed_in": "r²SCAN", "starting_structure": "a calculated one from the Alexandria database"}, "ground_state": {"method": "r²SCAN", "program": "our DFT code", "energy_above_hull_meV_per_atom": 8, "magnetic_order": "none"}, "run_times": {"this_property": ["Our DFT code, r²SCAN single point with Bader charges (6 atoms, 9×9×9 k-mesh): 18 s on 4 vCPUs (Intel Xeon)."]}}